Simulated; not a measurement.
{"formula": "ZrSe3", "space_group": "P2_1/m", "property": "effective masses", "method": {"name": "r²SCAN+rVV10 without spin–orbit coupling or phonons, as the bare bands' conductivity masses, averaged over each edge's carriers at 300 K", "program": "The DFT code and BoltzTraP2 26.3.1", "known_error": "In our tests against HSE06 with spin–orbit coupling, r²SCAN's mean masses were 8% off for the electrons of 12 semiconductors and 13% off for the holes of nine, which were mostly too light."}, "notes": ["The layers lie in the ab plane.", "A carrier's mass is the harmonic mean over directions.", "The distance to the next band is the least at one k-point, among the states within 0.1 eV of the edge.", "Coordinates of k are in the reciprocal axes of the conventional cell."], "caution": "The crystal's structure or ground state is in some doubt; see the notes after the results.", "values": {"electron_mass_mₑ": 0.4, "electron_masses_by_direction_mₑ": {"at 3° from the normal to the bc plane": 0.14, "at 3° from c": 2.9, "along b": 7.3}, "electron_mass_within_layers_mₑ": 0.28, "electron_density_of_states_mass_mₑ": 1.5, "effective_density_of_conduction_states_at_300_K_per_cm3": 4.7e+19, "conduction_bottom_at": "zone-boundary point k = (0.5, 0, 0)", "distance_to_the_next_conduction_band_eV": 0.18, "hole_mass_mₑ": 0.62, "hole_masses_by_direction_mₑ": {"along b": 0.25, "at 3° from the normal to the bc plane": 2.6, "at 3° from c": 2.8}, "hole_mass_within_layers_mₑ": 0.45, "hole_density_of_states_mass_mₑ": 1.6, "effective_density_of_valence_states_at_300_K_per_cm3": 5.1e+19, "valence_top_at": "near k = (0.1, 0, −0.01)", "distance_to_the_next_valence_band_eV": 0.02}, "structure": {"cell": {"a": 5.438, "b": 3.762, "c": 9.494, "beta": 97.56}, "sites": [["Zr", "2e", 0.2144, 0.25, 0.3435], ["Se", "2e", 0.0445, 0.25, 0.8267], ["Se", "2e", 0.6141, 0.25, 0.8326], ["Se", "2e", 0.737, 0.25, 0.4456]], "relaxed_in": "r²SCAN+rVV10", "starting_structure": "a measured one from the Crystallography Open Database"}, "ground_state": {"method": "r²SCAN+rVV10", "program": "dft", "energy_above_hull_meV_per_atom": 0, "magnetic_order": "none"}, "notes_on_the_results": {"notes": ["The remaining notes are on the crystal's structure and ground state.", "At its size, the gap in r²SCAN+rVV10 is typically 20 to 40% too narrow, by our tests, and can be under half the real one."]}, "run_times": {"this_property": ["r²SCAN+rVV10 single point with band energies, 5 runs (8 atoms, 120 k-points): from 8 s (bands at 86 k-points) to 20 s (bands at 320 k-points) on 16 vCPUs, summing to 70 s.", "r²SCAN+rVV10 single point with band energies (8 atoms, 120 k-points, bands at 1 k-point): 17 s on 4 vCPUs (Intel Xeon).", "BoltzTraP2, band interpolation and Boltzmann transport (8 atoms, 5 bands, 599 irreducible k-points): 6 s on 4 vCPUs (AMD EPYC).", "Together these used 20 vCPU-minutes."]}}